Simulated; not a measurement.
{"series": "A molecule breaks one of a surface atom's bonds (the etchant: HF; the surface: amorphous SiO₂ with 4.1 OH per nm²; the site: 1; the bond: to *O (a back bond); the atom's end groups: F; the atom's bonds to the solid: 3)", "what_changes": "the proton's relay", "about": "These values are gathered from the members' own records, and the series may have further members that aren't given here. A pair of members is compared in the methods that have both. The methods disagree on it if two put it in opposite orders, each by more than any stated margin, and it's otherwise too close to tell if one is within that margin. Signs are counted likewise. A percentage is null where the mean size is within the margin. Agreement between methods doesn't show that they're right.", "quantities": [{"quantity": "the barrier from the lowest earlier minimum on the surface to the saddle, in eV"}, {"quantity": "the largest rise on the whole way from the reactants to the products, any desorption included, in eV"}, {"quantity": "the saddle's energy from the gas, in eV"}, {"quantity": "the adsorption energy, in eV", "methods_and_checks": ["Plane-wave PAW DFT on slabs in the DFT code, with no zero-point terms. A learned potential proposed the structures, r²SCAN+rVV10 converged them, and any other method is a single point on those. Where 17 saddles from the same search were set against experiments, mostly for small molecules on silicon and metals, r²SCAN+rVV10's energy from the gas was off by 0.38 eV on average (70% of their mean size), and too low in 16. Against seven measured activation energies of eliminations from silanes, halodisilanes and germanes in the gas, r²SCAN+rVV10 with zero-point terms was off by 0.18 eV on average (8%), and missed our mark on the changes between like reactions (0.28 eV off, or about 100% of their mean size). On those molecules ωB97M-V (7%) and CCSD(T) (5%) met our marks. The highest step of one atom's removal didn't predict the measured activation energies of eight whole etches of Si and SiO₂, and missed our mark. Three of those, all by halogens or their atoms, had a stage for which no path to a stable product was found, and the other five were off by 0.8 eV on average (about 80%). RPBE has no dispersion term, so can put a state that dispersion binds, as it does a large adsorbed molecule, far too high. The methods' agreement is therefore also counted without it. A value “on a cluster” is a hybrid's on the slab, corrected to the named method on a cluster that is cut from it, and so isn't independent of that hybrid's."]}, {"quantity": "the reaction energy, in eV", "methods_and_checks": ["Plane-wave PAW DFT on slabs in the DFT code, with no zero-point terms. A learned potential proposed the structures, r²SCAN+rVV10 converged them, and any other method is a single point on those. Where 17 saddles from the same search were set against experiments, mostly for small molecules on silicon and metals, r²SCAN+rVV10's energy from the gas was off by 0.38 eV on average (70% of their mean size), and too low in 16. Against seven measured activation energies of eliminations from silanes, halodisilanes and germanes in the gas, r²SCAN+rVV10 with zero-point terms was off by 0.18 eV on average (8%), and missed our mark on the changes between like reactions (0.28 eV off, or about 100% of their mean size). On those molecules ωB97M-V (7%) and CCSD(T) (5%) met our marks. The highest step of one atom's removal didn't predict the measured activation energies of eight whole etches of Si and SiO₂, and missed our mark. Three of those, all by halogens or their atoms, had a stage for which no path to a stable product was found, and the other five were off by 0.8 eV on average (about 80%). RPBE has no dispersion term, so can put a state that dispersion binds, as it does a large adsorbed molecule, far too high. The methods' agreement is therefore also counted without it. A value “on a cluster” is a hybrid's on the slab, corrected to the named method on a cluster that is cut from it, and so isn't independent of that hybrid's. A relay comes back unchanged, so it can't change this energy. Any differences here only show which forms of the surface and the product each case's search found."], "agreement": {"margin": 0.03, "all methods but CCSD(T) on a cluster and RPBE": {"on_each_pair's_order": {"agree": 0, "disagree": 0, "too_close_to_tell": 10}}, "all methods": {"on_each_pair's_order": {"agree": 0, "disagree": 0, "too_close_to_tell": 10}}, "HSE06-D3(BJ) against r²SCAN+rVV10": {"on_each_pair's_order": {"agree": 0, "disagree": 0, "too_close_to_tell": 10}, "mean_difference": 0.076, "mean_absolute_difference_as_percent_of_the_mean_size": 5.5}, "rev-vdW-DF2 against r²SCAN+rVV10": {"on_each_pair's_order": {"agree": 0, "disagree": 0, "too_close_to_tell": 10}, "mean_difference": 0.076, "mean_absolute_difference_as_percent_of_the_mean_size": 5.5}, "ωB97M-V against r²SCAN+rVV10": {"on_each_pair's_order": {"agree": 0, "disagree": 0, "too_close_to_tell": 10}, "mean_difference": 0.062, "mean_absolute_difference_as_percent_of_the_mean_size": 4.5}, "CCSD(T) on a cluster against r²SCAN+rVV10": {"on_each_pair's_order": {"agree": 0, "disagree": 0, "too_close_to_tell": 10}, "mean_difference": 0.066, "mean_absolute_difference_as_percent_of_the_mean_size": 4.8}, "RPBE against r²SCAN+rVV10": {"on_each_pair's_order": {"agree": 0, "disagree": 0, "too_close_to_tell": 10}, "mean_difference": 0.1, "mean_absolute_difference_as_percent_of_the_mean_size": 7.2}}}]}